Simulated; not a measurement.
{"formula": "Ga4SnS7", "space_group": "Pc", "property": "relaxed structure and ground state", "method": {"name": "HSEsol", "program": "dft", "in_general": "The crystal is relaxed with density functional theory in a plane-wave PAW code, using HSEsol, a hybrid of PBEsol with a quarter of exact exchange at short range, with spin. DFT starts from a learned potential's guess (PET-MAD or PET-OMat) where that lies near the starting structure, and from the starting structure too where the guess goes far. A few collinear magnetic orders are tried wherever a moment survives, and the relaxation keeps the starting symmetry unless such an order lowers it. All this is at 0 K, for perfectly ordered crystals, without zero-point energy, spin–orbit coupling, a Hubbard U or long-range dispersion forces. Here r²SCAN relaxes each crystal first and searches its magnetic orders. HSEsol then relaxes it again on a coarser k-mesh, and its energy is corrected to the usual mesh by the change that r²SCAN shows between the two. In HSE06, where we tested it, that leaves an error of about 2 meV per atom in an insulator, and up to 20 in a metal. Where both functionals give a crystal no moments and a gap of over 0.15 eV, and r²SCAN shows that the coarser mesh displaces its structure, that is corrected in the same way.", "caveats": ["HSEsol keeps HSE06's screening length, which HSE06's authors chose partly by its agreement with 13 solids' measured band gaps, and this crystal may have been among them."]}, "values": {"volume_Å3_per_atom": 22.76, "density_g_per_cm3": 3.78, "formation_energy_eV_per_atom": -0.758, "band_gap_eV": 3.21, "least_direct_gap_eV": 3.46, "magnetic_order": "none"}, "structure": {"cell": {"a": 7.236, "b": 6.354, "c": 12.391, "beta": 106.47}, "sites": [["Ga", "2a", 0, 0.0615, 0], ["Ga", "2a", 0.2497, 0.4244, 0.508], ["Ga", "2a", 0.3714, 0.2475, 0.2425], ["Ga", "2a", 0.5053, 0.0732, 0.0023], ["Sn", "2a", 0.8483, 0.3701, 0.1982], ["S", "2a", 0.0914, 0.0647, 0.1923], ["S", "2a", 0.2162, 0.2436, 0.9285], ["S", "2a", 0.3676, 0.4173, 0.6933], ["S", "2a", 0.4799, 0.2638, 0.4373], ["S", "2a", 0.6054, 0.0601, 0.1943], ["S", "2a", 0.7328, 0.2632, 0.9569], ["S", "2a", 0.9613, 0.2705, 0.4351]], "relaxed_in": "HSEsol", "starting_structure": "a measured one from the Crystallography Open Database", "before_relaxation": {"space_group": "Pc", "cell": {"a": 7.269, "b": 6.361, "c": 12.408, "beta": 106.56}, "sites": [["Ga", "2a", 0, 0.0627, 0], ["Ga", "2a", 0.2514, 0.4225, 0.5097], ["Ga", "2a", 0.3738, 0.2488, 0.2437], ["Ga", "2a", 0.5075, 0.0757, 0.0021], ["Sn", "2a", 0.8498, 0.3801, 0.1976], ["S", "2a", 0.0915, 0.0692, 0.1931], ["S", "2a", 0.2169, 0.2449, 0.9285], ["S", "2a", 0.368, 0.4135, 0.6951], ["S", "2a", 0.4828, 0.2634, 0.4391], ["S", "2a", 0.6094, 0.0647, 0.1948], ["S", "2a", 0.7327, 0.2652, 0.9536], ["S", "2a", 0.9613, 0.2716, 0.4375]]}}, "measured": ["Measured at an unlisted temperature: a = 7.269 Å, b = 6.361 Å, c = 12.408 Å and β = 106.56° (Luo et al., Chemistry of Materials, 2014; COD 4001920). The relaxed volume is 0.7% smaller. In the measured cell, the relaxed fractional coordinates put every atom within 0.07 Å of its measured place."], "notes_on_the_results": {"notes": ["Relaxed Ga₄SnS₇: space group Pc, 24 atoms in the primitive cell, 22.76 Å³ per atom, 3.78 g/cm³", "Neighbours: Ga1, Ga2, Ga3 and Ga4 have 4 S at 2.21 to 2.33 Å [GaS₄ tetrahedron, angles 103 to 119°]. Sn has 4 S (2 at 2.63, 1 at 2.88 and 1 at 2.95 Å) [SnS₄, all to one side, with angles of 79 to 154°]. S1, S5 and S7 have 2 Ga at 2.25 to 2.29 Å (102 to 105° apart) and 1 Sn at 2.63 to 2.88 Å. S2 and S4 have 3 Ga at 2.28 to 2.33 Å. S3 has 2 Ga at 2.21 Å (104° apart). S6 has 2 Ga at 2.24 and 2.25 Å (106° apart) and 1 Sn at 2.95 Å. The shortest Ga–Ga distance is 3.48 Å and Ga–Sn 3.49 Å.", "Formation energy: −0.758 eV per atom, from α-Ga (space group Cmce), grey Sn (space group Fd-3m) and orthorhombic S₈ (space group Fddd).", "Magnetism: no moments.", "r²SCAN had relaxed the crystal to 23.48 Å³ per atom.", "Band gap (HSEsol): 3.21 eV, indirect, from the zone-boundary point k = (0.5, 0, 0) to Γ. The least direct gap is 3.46 eV, at Γ. On this structure r²SCAN's gap is 2.76 eV, and its least direct gap is 3.01 eV. Here k is in the reciprocal axes of the conventional cell."]}, "run_times": {"this_calculation": ["The learned potential PET-MAD, first guess at the structure, which DFT may not use (24 atoms): 11 s on 4 vCPUs (AMD EPYC).", "r²SCAN single point, 3 runs (24 atoms): from 11 s (24 k-points, spin-polarised) to 24 s (72 k-points) on 16 vCPUs (AMD EPYC), summing to 51 s.", "r²SCAN single point (24 atoms, 12 k-points): 11 s on 4 vCPUs (AMD EPYC).", "r²SCAN relaxation (24 atoms, 24 k-points, 6 steps): 16 s on 16 vCPUs (AMD EPYC).", "HSEsol relaxation (24 atoms, 12 k-points, 6 steps): 24 min on 16 vCPUs (Intel Xeon).", "r²SCAN single point with band energies, 2 runs (24 atoms, 24 k-points): 14 s (bands at 26 k-points) and 24 s (bands at 70 k-points) on 16 vCPUs (AMD EPYC).", "HSEsol single point with band energies (24 atoms, 24 k-points, bands at 1 k-point): 97 s on 32 vCPUs (AMD EPYC).", "Together these used 7.8 vCPU-hours."]}}